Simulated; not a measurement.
{"material": "amorphous Ga₀.₇Si₀.₃O₁.₆₅ on GaN", "family": "amorphous insulators on GaN and silicon carbide", "design": {"channel": "GaN", "host": "Ga", "guest": "Si", "share": 0.3, "nitrogen": 0}, "what": "one periodic stack of amorphous Ga₀.₇Si₀.₃O₁.₆₅ and GaN(0001), with two interfaces", "formula": "Ga154H18N120O88Si14", "method": "Quenched from the melt with the learned potential PET-MAD, and partly relaxed in r²SCAN with the channel's inner planes held. The barriers use this stack's line-up, HSE06 edges for the channel, and dielectric-dependent PBE0 edges for the vibrating glass. The channel is two mirrored halves, whose backs are capped with hydrogen and face each other across a gap.", "check_against_measurements": {"summary": "Barriers for holes were compared with 18 photoemission values from three groups, mostly of simple oxides on GaN. A change of insulator within one group's values was 0.63 eV off, against 1.03 eV for predicting no change, but among the metal oxides alone it was hardly better than predicting no change. Barriers for electrons failed the same check (1.6 eV off, no better than no change), and oxynitrides, the interface's own dipole and the other properties are unchecked.", "properties": {"barrier for holes": {"bar": "missed, with an error in a change of 0.63 eV, where 0.5 was allowed and predicting no change gives 1.03", "least_change_taken_as_resolved": "0.65 eV"}}, "failed": {"barrier for electrons": "an error in a change of 1.63 eV, against a bar of 0.50 and 1.60 for predicting no change"}}, "known_limit": "Against 12 measured cases on GaN and SiC, ten of this method's conduction edges were within about 0.8 eV, as often high as low. MgO's was about 3 eV too low, and that of an oxide of Al and Ti 1.5 eV too high. So a change in the barrier for electrons between insulators was no better than predicting none.", "caveats": ["By our own rule, a cell is partly crystallised if its cations' strongest Bragg peak is over half a perfect crystal's. Glassy ones have 0.15 to 0.4 of it, and some lie between.", "The hybrid's gaps of these glasses can miss those of real films by about 2 eV either way. Silica's is 9.9 eV against a measured 8.9 (Afanas'ev and Stesmans, 2000), and MgO's barriers on GaN are 2.3 eV for holes and 0.1 for electrons, against a measured 1.2 and 2.8 (Supardan and colleagues, 2019)."], "against_photoemission": "This very pair wasn't compared. In the check's Ga₂O₃ on GaN, the insulator's conduction edge over the channel's valence edge is 0.38 eV below one group's measured value, and the barrier for holes is within 0.1 eV of one group's measured value. This design may miss by another amount.", "quench_ps": 14.1, "partly_crystallised": false, "strongest_bragg_peak_of_the_cations": 0.264, "barriers_ev": {"electrons": 2.424, "holes": 0.456}, "r2scan_gap_at_one_k_point_ev": 0.954, "largest_force_left_ev_angstrom": 0.048, "structure_from_learned_potential": {"lattice_angstrom": [[9.567, 5.524, 0.0], [-9.567, 5.524, 0.0], [0.0, 0.0, 48.293]], "sites_fractional": [["Ga", 0.0002, 0.4975, 0.5814], ["Ga", 0.168, 0.8304, 0.5797], ["Ga", 0.9977, 0.9988, 0.5746], ["Ga", 0.1563, 0.3286, 0.5824], ["Ga", 0.3365, 0.6668, 0.5845], ["Ga", 0.3311, 0.1631, 0.5789], ["Ga", 0.4878, 0.4887, 0.5799], ["Ga", 0.6646, 0.8309, 0.5782], ["Ga", 0.4978, 0.0026, 0.5801], ["Ga", 0.6601, 0.3327, 0.5804], ["Ga", 0.8269, 0.6577, 0.5831], ["Ga", 0.8256, 0.1679, 0.5823], ["N", 0.1695, 0.6637, 0.5685], ["N", 0.3306, 0.9974, 0.5657], ["N", 0.1639, 0.1666, 0.5672], ["N", 0.3248, 0.4972, 0.5688], ["N", 0.4957, 0.833, 0.5682], ["N", 0.4939, 0.3287, 0.5657], ["N", 0.6617, 0.6582, 0.5683], ["N", 0.8323, 0.0029, 0.5676], ["N", 0.6626, 0.1666, 0.5671], ["N", 0.8328, 0.4978, 0.568], ["N", 0.9945, 0.8277, 0.5694], ["N", 0.9941, 0.329, 0.5679], ["Ga", 0.1678, 0.6655, 0.5278], ["Ga", 0.3337, 0.0, 0.5263], ["Ga", 0.1681, 0.1688, 0.5264], ["Ga", 0.3318, 0.5002, 0.5279], ["Ga", 0.4976, 0.8328, 0.5274], ["Ga", 0.4998, 0.3329, 0.5263], ["Ga", 0.6663, 0.6644, 0.5274], ["Ga", 0.8322, 0.0015, 0.5265], ["Ga", 0.6663, 0.1669, 0.5271], ["Ga", 0.8335, 0.4994, 0.5276], ["Ga", 0.9991, 0.8306, 0.5269], ["Ga", 0.9993, 0.3328, 0.5276], ["N", 0.0, 0.5, 0.514], ["N", 0.1667, 0.8333, 0.514], ["N", 0.0, 0.0, 0.514], ["N", 0.1667, 0.3333, 0.514], ["N", 0.3333, 0.6667, 0.514], ["N", 0.3333, 0.1667, 0.514], ["N", 0.5, 0.5, 0.514], ["N", 0.6667, 0.8333, 0.514], ["N", 0.5, 0.0, 0.514], ["N", 0.6667, 0.3333, 0.514], ["N", 0.8333, 0.6667, 0.514], ["N", 0.8333, 0.1667, 0.514], ["Ga", 0.0, 0.5, 0.4734], ["Ga", 0.1667, 0.8333, 0.4734], ["Ga", 0.0, 0.0, 0.4734], ["Ga", 0.1667, 0.3333, 0.4734], ["Ga", 0.3333, 0.6667, 0.4734], ["Ga", 0.3333, 0.1667, 0.4734], ["Ga", 0.5, 0.5, 0.4734], ["Ga", 0.6667, 0.8333, 0.4734], ["Ga", 0.5, 0.0, 0.4734], ["Ga", 0.6667, 0.3333, 0.4734], ["Ga", 0.8333, 0.6667, 0.4734], ["Ga", 0.8333, 0.1667, 0.4734], ["N", 0.1667, 0.6667, 0.4602], ["N", 0.3333, 1.0, 0.4602], ["N", 0.1667, 0.1667, 0.4602], ["N", 0.3333, 0.5, 0.4602], ["N", 0.5, 0.8333, 0.4602], ["N", 0.5, 0.3333, 0.4602], ["N", 0.6667, 0.6667, 0.4602], ["N", 0.8333, 1.0, 0.4602], ["N", 0.6667, 0.1667, 0.4602], ["N", 0.8333, 0.5, 0.4602], ["N", 0.0, 0.8333, 0.4602], ["N", 1.0, 0.3333, 0.4602], ["Ga", 0.1667, 0.6667, 0.4196], ["Ga", 0.3333, 1.0, 0.4196], ["Ga", 0.1667, 0.1667, 0.4196], ["Ga", 0.3333, 0.5, 0.4196], ["Ga", 0.5, 0.8333, 0.4196], ["Ga", 0.5, 0.3333, 0.4196], ["Ga", 0.6667, 0.6667, 0.4196], ["Ga", 0.8333, 1.0, 0.4196], ["Ga", 0.6667, 0.1667, 0.4196], ["Ga", 0.8333, 0.5, 0.4196], ["Ga", 0.0, 0.8333, 0.4196], ["Ga", 1.0, 0.3333, 0.4196], ["N", 0.0, 0.5, 0.4064], ["N", 0.1667, 0.8333, 0.4064], ["N", 0.0, 0.0, 0.4064], ["N", 0.1667, 0.3333, 0.4064], ["N", 0.3333, 0.6667, 0.4064], ["N", 0.3333, 0.1667, 0.4064], ["N", 0.5, 0.5, 0.4064], ["N", 0.6667, 0.8333, 0.4064], ["N", 0.5, 0.0, 0.4064], ["N", 0.6667, 0.3333, 0.4064], ["N", 0.8333, 0.6667, 0.4064], ["N", 0.8333, 0.1667, 0.4064], ["Ga", 0.0, 0.5, 0.3659], ["Ga", 0.1667, 0.8333, 0.3659], ["Ga", 0.0, 0.0, 0.3659], ["Ga", 0.1667, 0.3333, 0.3659], ["Ga", 0.3333, 0.6667, 0.3659], ["Ga", 0.3333, 0.1667, 0.3659], ["Ga", 0.5, 0.5, 0.3659], ["Ga", 0.6667, 0.8333, 0.3659], ["Ga", 0.5, 0.0, 0.3659], ["Ga", 0.6667, 0.3333, 0.3659], ["Ga", 0.8333, 0.6667, 0.3659], ["Ga", 0.8333, 0.1667, 0.3659], ["N", 0.1667, 0.6667, 0.3526], ["N", 0.3333, 1.0, 0.3526], ["N", 0.1667, 0.1667, 0.3526], ["N", 0.3333, 0.5, 0.3526], ["N", 0.5, 0.8333, 0.3526], ["N", 0.5, 0.3333, 0.3526], ["N", 0.6667, 0.6667, 0.3526], ["N", 0.8333, 1.0, 0.3526], ["N", 0.6667, 0.1667, 0.3526], ["N", 0.8333, 0.5, 0.3526], ["N", 0.0, 0.8333, 0.3526], ["N", 1.0, 0.3333, 0.3526], ["H", 0.3333, 1.0, 0.3315], ["H", 0.1667, 0.1667, 0.3315], ["H", 0.3333, 0.5, 0.3315], ["H", 0.5, 0.8333, 0.3315], ["H", 0.6667, 0.6667, 0.3315], ["H", 0.6667, 0.1667, 0.3315], ["H", 0.8333, 0.5, 0.3315], ["H", 0.0, 0.8333, 0.3315], ["H", 1.0, 0.3333, 0.3315], ["Ga", 0.0071, 0.5041, 0.9981], ["Ga", 0.1703, 0.8381, 0.0014], ["Ga", 0.0032, 0.0022, 0.0008], ["Ga", 0.1748, 0.3372, 0.0001], ["Ga", 0.3378, 0.6743, 0.0012], ["Ga", 0.3393, 0.1707, 0.0005], ["Ga", 0.5047, 0.5011, 0.0013], ["Ga", 0.6677, 0.8311, 0.0025], ["Ga", 0.5085, 0.0036, 0.0018], ["Ga", 0.6727, 0.3347, 0.9991], ["Ga", 0.8371, 0.67, 0.9991], ["Ga", 0.8401, 0.1669, 0.0005], ["N", 0.1694, 0.6701, 0.0133], ["N", 0.3405, 0.0042, 0.013], ["N", 0.1714, 0.1701, 0.0137], ["N", 0.3387, 0.5067, 0.0131], ["N", 0.5038, 0.836, 0.0149], ["N", 0.5054, 0.3347, 0.0134], ["N", 0.6695, 0.6663, 0.0143], ["N", 0.8353, 0.9988, 0.0134], ["N", 0.6746, 0.169, 0.0139], ["N", 0.8406, 0.5034, 0.0119], ["N", 0.0032, 0.8363, 0.0136], ["N", 0.0064, 0.337, 0.0121], ["Ga", 0.1664, 0.6666, 0.0538], ["Ga", 0.3344, 0.0008, 0.0539], ["Ga", 0.1674, 0.1672, 0.0539], ["Ga", 0.3342, 0.501, 0.0538], ["Ga", 0.5003, 0.8336, 0.0547], ["Ga", 0.501, 0.3333, 0.0538], ["Ga", 0.6673, 0.6662, 0.0542], ["Ga", 0.8338, 0.0001, 0.0541], ["Ga", 0.6679, 0.1675, 0.054], ["Ga", 0.8345, 0.5006, 0.0529], ["Ga", 0.9998, 0.8333, 0.0539], ["Ga", 0.001, 0.3344, 0.0533], ["N", 0.0, 0.5, 0.067], ["N", 0.1667, 0.8333, 0.067], ["N", 0.0, 0.0, 0.067], ["N", 0.1667, 0.3333, 0.067], ["N", 0.3333, 0.6667, 0.067], ["N", 0.3333, 0.1667, 0.067], ["N", 0.5, 0.5, 0.067], ["N", 0.6667, 0.8333, 0.067], ["N", 0.5, 0.0, 0.067], ["N", 0.6667, 0.3333, 0.067], ["N", 0.8333, 0.6667, 0.067], ["N", 0.8333, 0.1667, 0.067], ["Ga", 0.0, 0.5, 0.1076], ["Ga", 0.1667, 0.8333, 0.1076], ["Ga", 0.0, 0.0, 0.1076], ["Ga", 0.1667, 0.3333, 0.1076], ["Ga", 0.3333, 0.6667, 0.1076], ["Ga", 0.3333, 0.1667, 0.1076], ["Ga", 0.5, 0.5, 0.1076], ["Ga", 0.6667, 0.8333, 0.1076], ["Ga", 0.5, 0.0, 0.1076], ["Ga", 0.6667, 0.3333, 0.1076], ["Ga", 0.8333, 0.6667, 0.1076], ["Ga", 0.8333, 0.1667, 0.1076], ["N", 0.1667, 0.6667, 0.1208], ["N", 0.3333, 1.0, 0.1208], ["N", 0.1667, 0.1667, 0.1208], ["N", 0.3333, 0.5, 0.1208], ["N", 0.5, 0.8333, 0.1208], ["N", 0.5, 0.3333, 0.1208], ["N", 0.6667, 0.6667, 0.1208], ["N", 0.8333, 1.0, 0.1208], ["N", 0.6667, 0.1667, 0.1208], ["N", 0.8333, 0.5, 0.1208], ["N", 0.0, 0.8333, 0.1208], ["N", 1.0, 0.3333, 0.1208], ["Ga", 0.1667, 0.6667, 0.1613], ["Ga", 0.3333, 1.0, 0.1613], ["Ga", 0.1667, 0.1667, 0.1613], ["Ga", 0.3333, 0.5, 0.1613], ["Ga", 0.5, 0.8333, 0.1613], ["Ga", 0.5, 0.3333, 0.1613], ["Ga", 0.6667, 0.6667, 0.1613], ["Ga", 0.8333, 1.0, 0.1613], ["Ga", 0.6667, 0.1667, 0.1613], ["Ga", 0.8333, 0.5, 0.1613], ["Ga", 0.0, 0.8333, 0.1613], ["Ga", 1.0, 0.3333, 0.1613], ["N", 0.0, 0.5, 0.1746], ["N", 0.1667, 0.8333, 0.1746], ["N", 0.0, 0.0, 0.1746], ["N", 0.1667, 0.3333, 0.1746], ["N", 0.3333, 0.6667, 0.1746], ["N", 0.3333, 0.1667, 0.1746], ["N", 0.5, 0.5, 0.1746], ["N", 0.6667, 0.8333, 0.1746], ["N", 0.5, 0.0, 0.1746], ["N", 0.6667, 0.3333, 0.1746], ["N", 0.8333, 0.6667, 0.1746], ["N", 0.8333, 0.1667, 0.1746], ["Ga", 0.0, 0.5, 0.2151], ["Ga", 0.1667, 0.8333, 0.2151], ["Ga", 0.0, 0.0, 0.2151], ["Ga", 0.1667, 0.3333, 0.2151], ["Ga", 0.3333, 0.6667, 0.2151], ["Ga", 0.3333, 0.1667, 0.2151], ["Ga", 0.5, 0.5, 0.2151], ["Ga", 0.6667, 0.8333, 0.2151], ["Ga", 0.5, 0.0, 0.2151], ["Ga", 0.6667, 0.3333, 0.2151], ["Ga", 0.8333, 0.6667, 0.2151], ["Ga", 0.8333, 0.1667, 0.2151], ["N", 0.1667, 0.6667, 0.2284], ["N", 0.3333, 1.0, 0.2284], ["N", 0.1667, 0.1667, 0.2284], ["N", 0.3333, 0.5, 0.2284], ["N", 0.5, 0.8333, 0.2284], ["N", 0.5, 0.3333, 0.2284], ["N", 0.6667, 0.6667, 0.2284], ["N", 0.8333, 1.0, 0.2284], ["N", 0.6667, 0.1667, 0.2284], ["N", 0.8333, 0.5, 0.2284], ["N", 0.0, 0.8333, 0.2284], ["N", 1.0, 0.3333, 0.2284], ["H", 0.3333, 1.0, 0.2495], ["H", 0.1667, 0.1667, 0.2495], ["H", 0.3333, 0.5, 0.2495], ["H", 0.5, 0.8333, 0.2495], ["H", 0.6667, 0.6667, 0.2495], ["H", 0.6667, 0.1667, 0.2495], ["H", 0.8333, 0.5, 0.2495], ["H", 0.0, 0.8333, 0.2495], ["H", 1.0, 0.3333, 0.2495], ["O", 0.6832, 0.1426, 0.9117], ["O", 0.2072, 0.8482, 0.6165], ["O", 0.8471, 0.1591, 0.9618], ["O", 0.6227, 0.7958, 0.964], ["Ga", 0.2642, 0.5797, 0.6577], ["Ga", 0.6641, 0.6533, 0.9473], ["Ga", 0.6753, 0.8464, 0.898], ["Ga", 0.6491, 0.2054, 0.6388], ["O", 0.8778, 0.215, 0.8631], ["O", 0.2963, 0.2144, 0.6671], ["O", 0.0814, 0.4483, 0.6699], ["Ga", 0.2748, 0.6111, 0.8811], ["Si", 0.1829, 0.6389, 0.7497], ["O", 0.3164, 0.4517, 0.665], ["O", 0.6894, 0.8735, 0.8594], ["O", 0.8123, 0.6186, 0.6218], ["Ga", 0.7935, 0.3124, 0.8072], ["Ga", 0.5748, 0.98, 0.7923], ["O", 0.1353, 0.19, 0.8607], ["O", 0.5242, 0.8398, 0.9174], ["O", 0.0623, 0.5289, 0.96], ["O", 0.1716, 0.7758, 0.7556], ["O", 0.2395, 0.4636, 0.8118], ["O", 0.7014, 0.3412, 0.8352], ["O", 0.8433, 0.9682, 0.9112], ["Ga", 0.3615, 0.1322, 0.792], ["O", 0.3453, 0.6833, 0.7494], ["O", 0.5508, 0.9951, 0.9634], ["O", 0.7911, 0.3932, 0.7753], ["O", 0.6357, 0.925, 0.7625], ["Ga", 0.6957, 0.1752, 0.9476], ["O", 0.1127, 0.4515, 0.8715], ["O", 0.2401, 0.0351, 0.7645], ["O", 0.3378, 0.2087, 0.7177], ["O", 0.5487, 0.7265, 0.7101], ["O", 0.4261, 0.4671, 0.7639], ["O", 0.0125, 0.6275, 0.6747], ["O", 0.894, 0.1679, 0.6711], ["O", 0.4555, 0.4392, 0.617], ["Si", 0.6849, 0.4014, 0.8646], ["O", 0.1204, 0.5767, 0.7193], ["O", 0.5032, 0.8356, 0.8195], ["Ga", 0.6231, 0.4969, 0.6368], ["O", 0.1015, 0.5229, 0.7734], ["O", 0.6453, 0.4741, 0.6735], ["O", 0.8286, 0.1222, 0.7259], ["O", 0.2316, 0.5883, 0.9187], ["Ga", 0.6192, 0.6199, 0.6913], ["O", 0.3402, 0.2549, 0.8124], ["O", 0.5731, 0.2708, 0.8842], ["O", 0.8243, 0.6884, 0.9624], ["O", 0.1522, 0.0769, 0.9152], ["O", 0.813, 0.3692, 0.6547], ["Si", 0.0129, 0.5024, 0.6945], ["O", 0.0193, 0.0202, 0.9627], ["O", 0.6416, 0.1469, 0.7556], ["O", 0.5115, 0.2712, 0.7706], ["Ga", 0.1822, 0.0849, 0.8789], ["O", 0.2972, 0.1249, 0.6163], ["O", 0.4482, 0.472, 0.7123], ["O", 0.0234, 0.5043, 0.6191], ["O", 0.6355, 0.3648, 0.7276], ["O", 0.5093, 0.4927, 0.9626], ["Ga", 0.3868, 0.4334, 0.8034], ["O", 0.2716, 0.9414, 0.7123], ["Si", 0.1801, 0.9149, 0.7419], ["O", 0.2981, 0.7338, 0.6788], ["Si", 0.6587, 0.3004, 0.7564], ["Ga", 0.0478, 0.2598, 0.8795], ["Ga", 0.3404, 0.8381, 0.8276], ["O", 0.8659, 0.3953, 0.7073], ["Ga", 0.9401, 0.0905, 0.9372], ["O", 0.5653, 0.8757, 0.6591], ["O", 0.3247, 0.1704, 0.9617], ["O", 0.3556, 0.7363, 0.9631], ["Ga", 0.5498, 0.7159, 0.8378], ["Si", 0.2744, 0.8883, 0.8878], ["O", 0.0241, 0.8735, 0.7322], ["Ga", 0.2922, 0.3159, 0.6378], ["Si", 0.5134, 0.8417, 0.95], ["O", 0.3667, 0.3801, 0.9089], ["O", 0.6262, 0.3353, 0.6175], ["O", 0.1733, 0.8511, 0.963], ["Si", 0.6708, 0.0371, 0.7374], ["O", 0.7323, 0.1187, 0.8119], ["O", 0.796, 0.7052, 0.7046], ["O", 0.8013, 0.1918, 0.6193], ["Ga", 0.3751, 0.1189, 0.6888], ["Ga", 0.442, 0.6026, 0.7386], ["O", 0.5953, 0.6523, 0.6528], ["O", 0.9777, 0.4215, 0.8204], ["Ga", 0.9385, 0.4107, 0.8583], ["Ga", 0.458, 0.3499, 0.7405], ["Ga", 0.185, 0.7065, 0.9416], ["O", 0.1646, 0.7932, 0.9111], ["O", 0.436, 0.6174, 0.8699], ["Ga", 0.1765, 0.8188, 0.6813], ["O", 0.3158, 0.9783, 0.661], ["Ga", 0.3568, 0.3375, 0.9447], ["Ga", 0.9521, 0.3019, 0.645], ["O", 0.2179, 0.9565, 0.865], ["O", 0.3886, 0.6733, 0.624], ["Si", 0.9371, 0.1352, 0.701], ["O", 0.2088, 0.3577, 0.9618], ["O", 0.1321, 0.2997, 0.6203], ["O", 0.0964, 0.2522, 0.7091], ["O", 0.6241, 0.5061, 0.8648], ["Ga", 0.4848, 0.835, 0.6931], ["O", 0.0285, 0.2638, 0.9179], ["O", 0.5445, 0.5894, 0.8153], ["O", 0.6731, 0.3093, 0.9624], ["Ga", 0.7235, 0.0563, 0.8487], ["Ga", 0.2716, 0.3152, 0.6959], ["Si", 0.9397, 0.8528, 0.703], ["O", 0.5669, 0.0452, 0.8629], ["Ga", 0.1677, 0.001, 0.9464], ["Ga", 0.9165, 0.5528, 0.6412], ["O", 0.1877, 0.6749, 0.8197], ["Ga", 0.703, 0.3601, 0.6907], ["O", 0.5634, 0.1923, 0.6744], ["O", 0.9061, 0.9772, 0.6992], ["Si", 0.5597, 0.7642, 0.638], ["Si", 0.5608, 0.1213, 0.8907], ["Si", 0.1381, 0.5233, 0.8059], ["O", 0.5546, 0.9878, 0.7136], ["O", 0.405, 0.0176, 0.904], ["Ga", 0.124, 0.4256, 0.9379], ["O", 0.3118, 0.7886, 0.8681], ["O", 0.8442, 0.4737, 0.8776], ["O", 0.4855, 0.0409, 0.6182], ["O", 0.0433, 0.8696, 0.6777], ["O", 0.6752, 0.8411, 0.6148], ["O", 0.6361, 0.6671, 0.9109], ["Ga", 0.5059, 0.5149, 0.8887], ["O", 0.4158, 0.9993, 0.8047], ["Si", 0.323, 0.9997, 0.6282]]}, "structure_after_r2scan": {"lattice_angstrom": [[9.567, 5.524, 0.0], [-9.567, 5.524, 0.0], [0.0, 0.0, 48.293]], "sites_fractional": [["Ga", 0.9995, 0.4983, 0.5817], ["Ga", 0.1679, 0.8302, 0.5799], ["Ga", 0.9982, 0.9998, 0.5756], ["Ga", 0.1566, 0.3292, 0.5824], ["Ga", 0.3358, 0.6669, 0.5847], ["Ga", 0.3304, 0.1628, 0.5793], ["Ga", 0.4871, 0.4888, 0.5801], ["Ga", 0.6637, 0.831, 0.5787], ["Ga", 0.4971, 0.0026, 0.5805], ["Ga", 0.6594, 0.3325, 0.5807], ["Ga", 0.8259, 0.6576, 0.5833], ["Ga", 0.8256, 0.1687, 0.5828], ["N", 0.1691, 0.6637, 0.5684], ["N", 0.3305, 0.9975, 0.5658], ["N", 0.1639, 0.1666, 0.5671], ["N", 0.3249, 0.4979, 0.5686], ["N", 0.4952, 0.8335, 0.5682], ["N", 0.4933, 0.3287, 0.5659], ["N", 0.6611, 0.6586, 0.5684], ["N", 0.8322, 0.003, 0.5679], ["N", 0.6621, 0.1665, 0.5673], ["N", 0.8317, 0.4978, 0.568], ["N", 0.9942, 0.828, 0.5694], ["N", 0.9938, 0.3297, 0.568], ["Ga", 0.1679, 0.6655, 0.5279], ["Ga", 0.3338, 0.0001, 0.5265], ["Ga", 0.168, 0.1687, 0.5267], ["Ga", 0.3318, 0.5004, 0.528], ["Ga", 0.4974, 0.8329, 0.5276], ["Ga", 0.4997, 0.3329, 0.5265], ["Ga", 0.6662, 0.6645, 0.5277], ["Ga", 0.8324, 0.0017, 0.5269], ["Ga", 0.6661, 0.1669, 0.5274], ["Ga", 0.8334, 0.4994, 0.5278], ["Ga", 0.999, 0.8308, 0.5273], ["Ga", 0.9992, 0.3329, 0.5279], ["N", 0.0, 0.5, 0.514], ["N", 0.1667, 0.8333, 0.514], ["N", 0.0, 0.0, 0.514], ["N", 0.1667, 0.3333, 0.514], ["N", 0.3333, 0.6667, 0.514], ["N", 0.3333, 0.1667, 0.514], ["N", 0.5, 0.5, 0.514], ["N", 0.6667, 0.8333, 0.514], ["N", 0.5, 0.0, 0.514], ["N", 0.6667, 0.3333, 0.514], ["N", 0.8333, 0.6667, 0.514], ["N", 0.8333, 0.1667, 0.514], ["Ga", 0.0, 0.5, 0.4734], ["Ga", 0.1667, 0.8333, 0.4734], ["Ga", 0.0, 0.0, 0.4734], ["Ga", 0.1667, 0.3333, 0.4734], ["Ga", 0.3333, 0.6667, 0.4734], ["Ga", 0.3333, 0.1667, 0.4734], ["Ga", 0.5, 0.5, 0.4734], ["Ga", 0.6667, 0.8333, 0.4734], ["Ga", 0.5, 0.0, 0.4734], ["Ga", 0.6667, 0.3333, 0.4734], ["Ga", 0.8333, 0.6667, 0.4734], ["Ga", 0.8333, 0.1667, 0.4734], ["N", 0.1667, 0.6667, 0.4602], ["N", 0.3333, 1.0, 0.4602], ["N", 0.1667, 0.1667, 0.4602], ["N", 0.3333, 0.5, 0.4602], ["N", 0.5, 0.8333, 0.4602], ["N", 0.5, 0.3333, 0.4602], ["N", 0.6667, 0.6667, 0.4602], ["N", 0.8333, 1.0, 0.4602], ["N", 0.6667, 0.1667, 0.4602], ["N", 0.8333, 0.5, 0.4602], ["N", 0.0, 0.8333, 0.4602], ["N", 1.0, 0.3333, 0.4602], ["Ga", 0.1667, 0.6667, 0.4196], ["Ga", 0.3333, 1.0, 0.4196], ["Ga", 0.1667, 0.1667, 0.4196], ["Ga", 0.3333, 0.5, 0.4196], ["Ga", 0.5, 0.8333, 0.4196], ["Ga", 0.5, 0.3333, 0.4196], ["Ga", 0.6667, 0.6667, 0.4196], ["Ga", 0.8333, 1.0, 0.4196], ["Ga", 0.6667, 0.1667, 0.4196], ["Ga", 0.8333, 0.5, 0.4196], ["Ga", 0.0, 0.8333, 0.4196], ["Ga", 1.0, 0.3333, 0.4196], ["N", 0.0, 0.5, 0.4064], ["N", 0.1667, 0.8333, 0.4064], ["N", 0.0, 0.0, 0.4064], ["N", 0.1667, 0.3333, 0.4064], ["N", 0.3333, 0.6667, 0.4064], ["N", 0.3333, 0.1667, 0.4064], ["N", 0.5, 0.5, 0.4064], ["N", 0.6667, 0.8333, 0.4064], ["N", 0.5, 0.0, 0.4064], ["N", 0.6667, 0.3333, 0.4064], ["N", 0.8333, 0.6667, 0.4064], ["N", 0.8333, 0.1667, 0.4064], ["Ga", 0.0, 0.5, 0.3659], ["Ga", 0.1667, 0.8333, 0.3659], ["Ga", 0.0, 0.0, 0.3659], ["Ga", 0.1667, 0.3333, 0.3659], ["Ga", 0.3333, 0.6667, 0.3659], ["Ga", 0.3333, 0.1667, 0.3659], ["Ga", 0.5, 0.5, 0.3659], ["Ga", 0.6667, 0.8333, 0.3659], ["Ga", 0.5, 0.0, 0.3659], ["Ga", 0.6667, 0.3333, 0.3659], ["Ga", 0.8333, 0.6667, 0.3659], ["Ga", 0.8333, 0.1667, 0.3659], ["N", 0.1667, 0.6667, 0.3526], ["N", 0.3333, 1.0, 0.3526], ["N", 0.1667, 0.1667, 0.3526], ["N", 0.3333, 0.5, 0.3526], ["N", 0.5, 0.8333, 0.3526], ["N", 0.5, 0.3333, 0.3526], ["N", 0.6667, 0.6667, 0.3526], ["N", 0.8333, 1.0, 0.3526], ["N", 0.6667, 0.1667, 0.3526], ["N", 0.8333, 0.5, 0.3526], ["N", 0.0, 0.8333, 0.3526], ["N", 1.0, 0.3333, 0.3526], ["H", 0.3333, 1.0, 0.3315], ["H", 0.1667, 0.1667, 0.3315], ["H", 0.3333, 0.5, 0.3315], ["H", 0.5, 0.8333, 0.3315], ["H", 0.6667, 0.6667, 0.3315], ["H", 0.6667, 0.1667, 0.3315], ["H", 0.8333, 0.5, 0.3315], ["H", 0.0, 0.8333, 0.3315], ["H", 1.0, 0.3333, 0.3315], ["Ga", 0.0066, 0.504, 0.9978], ["Ga", 0.1696, 0.8379, 0.0011], ["Ga", 0.0028, 0.0026, 0.0005], ["Ga", 0.1739, 0.3372, 0.9999], ["Ga", 0.337, 0.6744, 0.001], ["Ga", 0.3384, 0.1706, 0.9999], ["Ga", 0.5042, 0.5012, 0.0008], ["Ga", 0.6668, 0.831, 0.0022], ["Ga", 0.5079, 0.0035, 0.0015], ["Ga", 0.6722, 0.3347, 0.9988], ["Ga", 0.8363, 0.6702, 0.9989], ["Ga", 0.8389, 0.1668, 0.0001], ["N", 0.169, 0.6703, 0.0133], ["N", 0.34, 0.0044, 0.0129], ["N", 0.1712, 0.1705, 0.0136], ["N", 0.3383, 0.5068, 0.013], ["N", 0.5033, 0.8361, 0.0149], ["N", 0.5048, 0.3347, 0.0132], ["N", 0.6687, 0.6665, 0.0142], ["N", 0.8347, 0.9988, 0.0133], ["N", 0.6739, 0.1689, 0.0139], ["N", 0.8402, 0.5036, 0.0118], ["N", 0.0028, 0.8364, 0.0135], ["N", 0.0056, 0.3367, 0.0121], ["Ga", 0.1663, 0.6667, 0.0537], ["Ga", 0.3344, 0.0009, 0.0537], ["Ga", 0.1674, 0.1673, 0.0537], ["Ga", 0.3341, 0.501, 0.0536], ["Ga", 0.5002, 0.8336, 0.0546], ["Ga", 0.5009, 0.3332, 0.0535], ["Ga", 0.6671, 0.6662, 0.0541], ["Ga", 0.8336, 0.0001, 0.0539], ["Ga", 0.6679, 0.1674, 0.0538], ["Ga", 0.8345, 0.5006, 0.0527], ["Ga", 0.9996, 0.8333, 0.0536], ["Ga", 0.0009, 0.3343, 0.0531], ["N", 0.0, 0.5, 0.067], ["N", 0.1667, 0.8333, 0.067], ["N", 0.0, 0.0, 0.067], ["N", 0.1667, 0.3333, 0.067], ["N", 0.3333, 0.6667, 0.067], ["N", 0.3333, 0.1667, 0.067], ["N", 0.5, 0.5, 0.067], ["N", 0.6667, 0.8333, 0.067], ["N", 0.5, 0.0, 0.067], ["N", 0.6667, 0.3333, 0.067], ["N", 0.8333, 0.6667, 0.067], ["N", 0.8333, 0.1667, 0.067], ["Ga", 0.0, 0.5, 0.1076], ["Ga", 0.1667, 0.8333, 0.1076], ["Ga", 0.0, 0.0, 0.1076], ["Ga", 0.1667, 0.3333, 0.1076], ["Ga", 0.3333, 0.6667, 0.1076], ["Ga", 0.3333, 0.1667, 0.1076], ["Ga", 0.5, 0.5, 0.1076], ["Ga", 0.6667, 0.8333, 0.1076], ["Ga", 0.5, 0.0, 0.1076], ["Ga", 0.6667, 0.3333, 0.1076], ["Ga", 0.8333, 0.6667, 0.1076], ["Ga", 0.8333, 0.1667, 0.1076], ["N", 0.1667, 0.6667, 0.1208], ["N", 0.3333, 1.0, 0.1208], ["N", 0.1667, 0.1667, 0.1208], ["N", 0.3333, 0.5, 0.1208], ["N", 0.5, 0.8333, 0.1208], ["N", 0.5, 0.3333, 0.1208], ["N", 0.6667, 0.6667, 0.1208], ["N", 0.8333, 1.0, 0.1208], ["N", 0.6667, 0.1667, 0.1208], ["N", 0.8333, 0.5, 0.1208], ["N", 0.0, 0.8333, 0.1208], ["N", 1.0, 0.3333, 0.1208], ["Ga", 0.1667, 0.6667, 0.1613], ["Ga", 0.3333, 1.0, 0.1613], ["Ga", 0.1667, 0.1667, 0.1613], ["Ga", 0.3333, 0.5, 0.1613], ["Ga", 0.5, 0.8333, 0.1613], ["Ga", 0.5, 0.3333, 0.1613], ["Ga", 0.6667, 0.6667, 0.1613], ["Ga", 0.8333, 1.0, 0.1613], ["Ga", 0.6667, 0.1667, 0.1613], ["Ga", 0.8333, 0.5, 0.1613], ["Ga", 0.0, 0.8333, 0.1613], ["Ga", 1.0, 0.3333, 0.1613], ["N", 0.0, 0.5, 0.1746], ["N", 0.1667, 0.8333, 0.1746], ["N", 0.0, 0.0, 0.1746], ["N", 0.1667, 0.3333, 0.1746], ["N", 0.3333, 0.6667, 0.1746], ["N", 0.3333, 0.1667, 0.1746], ["N", 0.5, 0.5, 0.1746], ["N", 0.6667, 0.8333, 0.1746], ["N", 0.5, 0.0, 0.1746], ["N", 0.6667, 0.3333, 0.1746], ["N", 0.8333, 0.6667, 0.1746], ["N", 0.8333, 0.1667, 0.1746], ["Ga", 0.0, 0.5, 0.2151], ["Ga", 0.1667, 0.8333, 0.2151], ["Ga", 0.0, 0.0, 0.2151], ["Ga", 0.1667, 0.3333, 0.2151], ["Ga", 0.3333, 0.6667, 0.2151], ["Ga", 0.3333, 0.1667, 0.2151], ["Ga", 0.5, 0.5, 0.2151], ["Ga", 0.6667, 0.8333, 0.2151], ["Ga", 0.5, 0.0, 0.2151], ["Ga", 0.6667, 0.3333, 0.2151], ["Ga", 0.8333, 0.6667, 0.2151], ["Ga", 0.8333, 0.1667, 0.2151], ["N", 0.1667, 0.6667, 0.2284], ["N", 0.3333, 1.0, 0.2284], ["N", 0.1667, 0.1667, 0.2284], ["N", 0.3333, 0.5, 0.2284], ["N", 0.5, 0.8333, 0.2284], ["N", 0.5, 0.3333, 0.2284], ["N", 0.6667, 0.6667, 0.2284], ["N", 0.8333, 1.0, 0.2284], ["N", 0.6667, 0.1667, 0.2284], ["N", 0.8333, 0.5, 0.2284], ["N", 0.0, 0.8333, 0.2284], ["N", 1.0, 0.3333, 0.2284], ["H", 0.3333, 1.0, 0.2495], ["H", 0.1667, 0.1667, 0.2495], ["H", 0.3333, 0.5, 0.2495], ["H", 0.5, 0.8333, 0.2495], ["H", 0.6667, 0.6667, 0.2495], ["H", 0.6667, 0.1667, 0.2495], ["H", 0.8333, 0.5, 0.2495], ["H", 0.0, 0.8333, 0.2495], ["H", 1.0, 0.3333, 0.2495], ["O", 0.6754, 0.1379, 0.9114], ["O", 0.2066, 0.8468, 0.6165], ["O", 0.8444, 0.1575, 0.9616], ["O", 0.6197, 0.7945, 0.9639], ["Ga", 0.2576, 0.5802, 0.6581], ["Ga", 0.6621, 0.6532, 0.9466], ["Ga", 0.6694, 0.8452, 0.8976], ["Ga", 0.643, 0.2051, 0.6392], ["O", 0.8683, 0.2139, 0.8635], ["O", 0.2946, 0.2168, 0.6671], ["O", 0.0748, 0.4472, 0.6702], ["Ga", 0.2691, 0.6077, 0.8808], ["Si", 0.1777, 0.6371, 0.75], ["O", 0.3115, 0.4539, 0.6653], ["O", 0.6836, 0.8734, 0.8592], ["O", 0.8087, 0.6183, 0.6218], ["Ga", 0.7884, 0.3108, 0.8073], ["Ga", 0.5674, 0.9787, 0.7922], ["O", 0.1128, 0.1734, 0.86], ["O", 0.5186, 0.8377, 0.9173], ["O", 0.0609, 0.5274, 0.9601], ["O", 0.166, 0.7733, 0.7561], ["O", 0.2367, 0.4667, 0.8125], ["O", 0.6999, 0.3397, 0.836], ["O", 0.8355, 0.9643, 0.9119], ["Ga", 0.3536, 0.1304, 0.7925], ["O", 0.3399, 0.6821, 0.7493], ["O", 0.5487, 0.9943, 0.9634], ["O", 0.7832, 0.3951, 0.7761], ["O", 0.6269, 0.9234, 0.7623], ["Ga", 0.6936, 0.1737, 0.947], ["O", 0.1059, 0.4482, 0.8717], ["O", 0.2333, 0.033, 0.7649], ["O", 0.3311, 0.2073, 0.718], ["O", 0.5424, 0.726, 0.7102], ["O", 0.4191, 0.4663, 0.7641], ["O", 0.0058, 0.6261, 0.6751], ["O", 0.8861, 0.1631, 0.6719], ["O", 0.4535, 0.4402, 0.6171], ["Si", 0.6808, 0.4001, 0.8652], ["O", 0.1142, 0.5753, 0.7196], ["O", 0.4954, 0.8328, 0.8191], ["Ga", 0.6201, 0.4991, 0.6371], ["O", 0.0964, 0.5196, 0.7734], ["O", 0.6415, 0.4746, 0.6736], ["O", 0.8249, 0.1233, 0.7267], ["O", 0.2296, 0.5874, 0.9187], ["Ga", 0.6133, 0.6195, 0.6916], ["O", 0.3315, 0.2537, 0.8127], ["O", 0.5675, 0.2694, 0.8847], ["O", 0.8211, 0.6871, 0.9622], ["O", 0.1448, 0.0724, 0.9147], ["O", 0.8077, 0.3684, 0.6549], ["Si", 0.0065, 0.5015, 0.6949], ["O", 0.0181, 0.0195, 0.9626], ["O", 0.6371, 0.1481, 0.7559], ["O", 0.504, 0.2694, 0.771], ["Ga", 0.1654, 0.0726, 0.878], ["O", 0.2952, 0.1231, 0.6163], ["O", 0.4437, 0.4716, 0.7123], ["O", 0.0205, 0.5089, 0.6192], ["O", 0.629, 0.3643, 0.728], ["O", 0.5079, 0.4916, 0.9623], ["Ga", 0.3815, 0.4334, 0.8036], ["O", 0.2667, 0.9401, 0.7128], ["Si", 0.1745, 0.9123, 0.7424], ["O", 0.292, 0.734, 0.679], ["Si", 0.6519, 0.3006, 0.757], ["Ga", 0.0383, 0.2558, 0.879], ["Ga", 0.3334, 0.8364, 0.8275], ["O", 0.8592, 0.3928, 0.7074], ["Ga", 0.9389, 0.089, 0.9369], ["O", 0.5578, 0.8754, 0.6592], ["O", 0.3218, 0.1697, 0.9613], ["O", 0.3533, 0.7359, 0.9632], ["Ga", 0.5449, 0.7153, 0.8373], ["Si", 0.2677, 0.8843, 0.8875], ["O", 0.0185, 0.8686, 0.7324], ["Ga", 0.2899, 0.3197, 0.6383], ["Si", 0.5106, 0.8406, 0.9498], ["O", 0.3599, 0.3818, 0.9087], ["O", 0.6242, 0.3361, 0.6176], ["O", 0.1715, 0.8503, 0.9627], ["Si", 0.6658, 0.038, 0.7376], ["O", 0.7242, 0.1172, 0.8118], ["O", 0.7897, 0.7052, 0.7048], ["O", 0.7987, 0.1933, 0.6195], ["Ga", 0.3691, 0.1186, 0.6892], ["Ga", 0.4381, 0.6028, 0.7389], ["O", 0.59, 0.6523, 0.6531], ["O", 0.9728, 0.419, 0.8205], ["Ga", 0.9313, 0.4097, 0.8582], ["Ga", 0.451, 0.3483, 0.741], ["Ga", 0.182, 0.7043, 0.9412], ["O", 0.1579, 0.7904, 0.911], ["O", 0.4318, 0.617, 0.8696], ["Ga", 0.1708, 0.8186, 0.6819], ["O", 0.3102, 0.9779, 0.6613], ["Ga", 0.3543, 0.3376, 0.9442], ["Ga", 0.9408, 0.2986, 0.6467], ["O", 0.2091, 0.9495, 0.8645], ["O", 0.3843, 0.673, 0.6239], ["Si", 0.9328, 0.1353, 0.702], ["O", 0.2067, 0.3568, 0.9618], ["O", 0.1326, 0.2999, 0.6198], ["O", 0.0925, 0.2547, 0.7093], ["O", 0.6192, 0.5038, 0.8647], ["Ga", 0.4795, 0.8356, 0.6934], ["O", 0.0256, 0.2617, 0.9178], ["O", 0.541, 0.5876, 0.8154], ["O", 0.6736, 0.3089, 0.9622], ["Ga", 0.716, 0.0557, 0.8484], ["Ga", 0.2677, 0.3157, 0.6962], ["Si", 0.9345, 0.8513, 0.7034], ["O", 0.5583, 0.0427, 0.8626], ["Ga", 0.1654, 0.9993, 0.9457], ["Ga", 0.9121, 0.5526, 0.6416], ["O", 0.1792, 0.6744, 0.8196], ["Ga", 0.696, 0.3593, 0.6914], ["O", 0.5576, 0.1927, 0.6746], ["O", 0.9045, 0.9783, 0.7004], ["Si", 0.5538, 0.7637, 0.6383], ["Si", 0.5532, 0.1186, 0.8904], ["Si", 0.1323, 0.5226, 0.8061], ["O", 0.5519, 0.9907, 0.7133], ["O", 0.3972, 0.0147, 0.9037], ["Ga", 0.1222, 0.424, 0.9375], ["O", 0.3061, 0.785, 0.8681], ["O", 0.8391, 0.4726, 0.8785], ["O", 0.4834, 0.0409, 0.6185], ["O", 0.0375, 0.8687, 0.6778], ["O", 0.6698, 0.8402, 0.6151], ["O", 0.6321, 0.6664, 0.9105], ["Ga", 0.5011, 0.5143, 0.8883], ["O", 0.4084, 0.9976, 0.8048], ["Si", 0.3203, 0.9985, 0.6286]]}, "definitions": "The barrier for holes is the channel's valence edge less the insulator's, and that for electrons is the insulator's conduction edge less the channel's. By our own rule, the glass's valence edge passes over one filled level for every 20 anions, which in oxides usually puts it 0.2 to 0.7 eV under the highest, and with nitrogen can put it further. Its conduction edge passes over up to as many empty levels that are spread over fewer than ten atoms.", "run_times": ["r²SCAN and HSE06 on the channel's crystal (4 atoms): 11 s on 16 vCPUs (Intel Xeon).", "melt, quench and vibrations of the glass with PET-MAD, 6 runs (122 atoms): 1,129 to 1,487 s each on 4 vCPUs (Intel Xeon).", "r²SCAN relaxation of the glass in the DFT code, 6 runs (122 atoms): 143 to 1,063 s each on 16 vCPUs (AMD EPYC, Intel Xeon).", "levels of the glass in the DFT code, once with HSE06 and twice with dielectric-dependent PBE0, 6 runs (122 atoms): 358 to 1,308 s each on 16 vCPUs (AMD EPYC, Intel Xeon).", "melt and quench of the insulator on the channel with PET-MAD, 10 runs (304 atoms): 1,395 to 2,077 s each on 16 vCPUs (AMD EPYC).", "r²SCAN relaxation of the stack in the DFT code, 10 runs (394 atoms): 307 to 1,203 s each on 16 vCPUs (AMD EPYC, Intel Xeon)."]}